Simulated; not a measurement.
{"formula": "LaPt2Au3", "space_group": "Imm2", "property": "relaxed structure and formation energy", "method": {"name": "r²SCAN", "program": "our DFT code", "known_error": "On alloys and other crystals with few anions or none in our tests, it missed measured formation enthalpies by 0.05 eV per atom and volumes by 1.5% on average. Its competing phases and elements may have used one too. Put on one zero, their energies agreed within 0.13 meV per atom in nine of ten, but about one magnetic run in fifty ended in another state."}, "notes": ["A learned potential took the relaxation's first steps, and DFT finished it. No distortion of lower symmetry was looked for, except any that an order of spins or orbitals brings, so the crystal may be unstable against one.", "The values with spin–orbit coupling rest on a further run, with no atom moved. All the others leave it out. In our tests on six compounds, our DFT code and VASP differed by 0.01 eV per atom on average in the coupling's effect on the formation energy.", "The hull is built from a list of measured and predicted phases of these elements, in the same method. Most of those were relaxed by a learned potential and then loosely by DFT, which in a few left the potential's cell as it was.", "In our tests the cohesive energies of 22 transition metals missed by 0.4 eV per atom on average, and a compound carries its elements' errors in proportion.", "The states at the Fermi level are averaged over about 0.1 eV.", "A label such as Au1 counts that element's sites, in the structure's order.", "The formation energy is relative to double hcp La, fcc Pt and fcc Au.", "Our list of phases has no other structure of this formula, so none was compared."], "values": {"formation_energy_eV_per_atom": -0.707, "energy_above_hull_meV_per_atom": 0, "cohesive_energy_eV_per_atom": 4.97, "band_gap_eV": 0.0, "states_at_fermi_level_per_eV_per_atom": 0.18, "unenhanced_sommerfeld_coefficient_mJ_per_K2_per_mol_of_atoms": 0.41, "density_g_per_cm3": 15.96, "volume_Å3_per_atom": 19.42, "magnetic_order": "none", "formation_energy_with_spin_orbit_eV_per_atom": -0.688, "band_gap_with_spin_orbit_eV": 0.0, "states_at_fermi_level_with_spin_orbit_per_eV_per_atom": 0.19, "dimensions_of_bonding": 3, "is_polar": true, "nearest_neighbours_Å": {"Au–Au": 2.72, "Pt–Au": 2.72, "La–Pt": 3.15}, "neighbours": {"La": "6 Pt (2 at 3.15 and 4 at 3.23 Å) and 10 Au at 3.22 to 3.40 Å", "Pt": "7 Au (4 at 2.72 to 2.75 and 3 at 3.21 to 3.22 Å), 2 Pt at 2.76 and 2.78 Å and 3 La (1 at 3.15 and 2 at 3.23 Å) [icosahedron]", "Au1": "6 Au (2 at 3.18 and 4 at 3.24 Å), 6 Pt (4 at 3.21 and 2 at 3.22 Å) and 4 La (2 at 3.32 and 2 at 3.40 Å)", "Au2": "5 Au (2 at 2.72 to 2.75 and 3 at 3.18 to 3.24 Å), 4 Pt (2 at 2.72 and 2 at 2.75 Å) and 3 La (2 at 3.22 and 1 at 3.25 Å) [icosahedron]"}, "lowest_mixture_of_other_formulas": [{"formula": "LaPt4Au", "space_group": "F-43m", "share_of_atoms": 0.5, "formation_energy_eV_per_atom": -0.782, "structure_is_from": "Alexandria"}, {"formula": "LaAu6", "space_group": "C2/c", "share_of_atoms": 0.336, "formation_energy_eV_per_atom": -0.484, "structure_is_by_analogy": true}, {"formula": "La14Au51", "space_group": "P-6", "share_of_atoms": 0.164, "formation_energy_eV_per_atom": -0.712, "structure_is_from": "the Materials Project"}], "energy_above_that_mixture_meV_per_atom": -36}, "structure": {"cell": {"a": 5.465, "b": 5.537, "c": 7.702}, "sites": [["La", "2a", 0, 0, 0], ["Pt", "4d", 0, 0.2493, 0.3681], ["Au", "2b", 0, 0.5, 0.7447], ["Au", "4c", 0.2486, 0, 0.6168]], "relaxed_in": "r²SCAN", "before_relaxation": {"source": "a guess, made by putting other elements into another crystal's structure, and relaxing or resizing it with learned potentials", "space_group": "Imm2", "cell": {"a": 5.497, "b": 5.552, "c": 7.72}, "sites": [["La", "2a", 0, 0, 0], ["Pt", "4d", 0, 0.2491, 0.3686], ["Au", "2b", 0, 0.5, 0.7398], ["Au", "4c", 0.2491, 0, 0.6177]]}}, "notes_on_the_results": {"notes": ["The relaxed crystal is itself among the listed phases, one built by analogy with a form of CePt₂Au₃.", "No lower state came from starting with parallel spins.", "Its electrons could fill whole bands, but these overlap the next by at least 0.72 eV."]}, "run_times": {"relaxation_and_ground_state": ["The learned potential PET-MAD, first guess at the structure, which DFT may not use (6 atoms): 13 s on 4 vCPUs (AMD EPYC).", "Our DFT code, r²SCAN single point, 5 runs (6 atoms): from 12 s (72 k-points, spin-polarised) to 28 s (9×9×9 k-mesh) on 4 vCPUs (AMD EPYC), summing to 1.7 min.", "Our DFT code, r²SCAN relaxation (6 atoms, 7×7×7 k-mesh, 5 steps): 34 s on 4 vCPUs (AMD EPYC).", "Our DFT code, r²SCAN single point with band energies (6 atoms, 7×7×7 k-mesh, bands at 280 k-points): 13 s on 16 vCPUs (AMD EPYC).", "Our DFT code, r²SCAN single point with density of states (6 atoms, 6×6×6 k-mesh, 12×12×12 k-mesh for the density of states): 26 s on 4 vCPUs (AMD EPYC).", "Our DFT code, r²SCAN+SOC single point with density of states (6 atoms, 6×6×6 k-mesh, 12×12×12 k-mesh for the density of states): 37 s on 16 vCPUs (AMD EPYC).", "Together these used 25 vCPU-minutes."]}}